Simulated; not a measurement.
{"formula": "SrCa2CoF8", "space_group": "P2/m", "property": "lattice thermal conductivity", "of": {"temperature_K": 300}, "method": {"name": "harmonic phonons by finite displacements in r²SCAN+U", "program": "Our DFT code for the forces and phonopy 4.13 for the interpolation, with our own scripts for the force constants and sums", "known_error": "In our tests of r²SCAN, 11 of 136 crystals with a measured structure had an imaginary mode, and in 7 crystals whose lowest mode was at 20i to 73i cm⁻¹, VASP's lay within 9 cm⁻¹ of it."}, "notes": ["Wavevectors q are in the reciprocal axes of the conventional cell.", "The remaining notes are on the crystal's structure and ground state.", "In our tests on five chlorides and bromides, the gap in r²SCAN with a U was up to 1.5 eV too narrow. We have tested no fluoride, whose gap may be several eV too narrow.", "r²SCAN+U can choose the wrong magnetic order, or give one to a crystal that really has none."], "caution": "Some of these results are doubtful; see the notes after them.", "structure": {"cell": {"a": 3.9, "b": 7.576, "c": 5.41, "beta": 92.22}, "sites": [["Sr", "1a", 0, 0, 0], ["Ca", "2l", 0.5, 0.2643, 0.5], ["Co", "1b", 0, 0.5, 0], ["F", "2m", 0.4934, 0, 0.7338], ["F", "2n", 0.4688, 0.5, 0.2313], ["F", "4o", 0.0163, 0.2749, 0.7527]], "relaxed_in": "r²SCAN+U (U = 2.3 eV on Co)", "starting_structure": "a calculated one from the Alexandria database"}, "values": {"conductivity_W_per_m_K": null}, "ground_state": {"method": "r²SCAN+U", "program": "our DFT code", "energy_above_hull_meV_per_atom": 53, "magnetic_order": "antiferromagnetic"}, "notes_on_the_results": {"notes": ["No conductivity was calculated, since the Boltzmann equation needs every phonon to be real.", "There are imaginary modes at 4 of the 8 wavevectors that were calculated. The lowest calculated mode is 97i cm⁻¹ at q = (1/2, 0, 0). It has 66% of its kinetic energy on F and 33% on Co. F moves furthest. So the crystal would distort at 0 K, unless zero-point motion prevents it. Heat can make such a structure stable, which harmonic phonons can't show."]}, "run_times": {"this_property": ["Our DFT code, r²SCAN+U single point, 102 runs (spin-polarised): from 8 s (24 atoms, 48 k-points) to 2.1 min (48 atoms, 24 k-points) on 16 vCPUs, summing to 61 min.", "Our DFT code, PBEsol+U single point, 4 runs (24 atoms, spin-polarised): from 19 s (16 k-points, light settings) to 25 s (36 k-points) on 4 vCPUs (Intel Xeon), summing to 88 s.", "Our DFT code, PBEsol+U search for the lowest filling of the orbitals, 2 runs (24 atoms, 12 k-points, spin-polarised, light settings): 22 to 60 s each on 4 vCPUs (Intel Xeon).", "Our DFT code, PBEsol+U relaxation, 2 runs (24 atoms, spin-polarised): 20 s (128 k-points, 2 steps) and 27 s (36 k-points, 7 steps) on 16 vCPUs (Intel Xeon).", "Our DFT code, PBEsol+U single point with band energies, 2 runs (24 atoms, 128 k-points, spin-polarised): 17 s (bands at 45 k-points) and 42 s (bands at 84 k-points) on 16 vCPUs.", "Our DFT code, PBEsol+U DFPT permittivity and Born charges with their ground state (24 atoms, 36 k-points, further k-points of its own for the field's response, spin-polarised): 54 s on 16 vCPUs (Intel Xeon).", "phonopy, phonon spectrum and thermal properties from given force constants (12 atoms): 6 s on 4 vCPUs (AMD EPYC).", "phonopy, phonon density of states from given force constants (12 atoms): 3 s on 4 vCPUs (AMD EPYC).", "Together these used 17 vCPU-hours."]}}